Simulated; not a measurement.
{"material": "amorphous Sb₂₁Ge₁₆Se₄₀S₂₃", "nominal_atomic_percent": {"Ge": 16.0, "S": 23.0, "Sb": 21.0, "Se": 40.0}, "how_its_cells_were_made": "A learned potential (a NEP) cooled 6 melts of about 100 atoms (starting temperature 1200 K) at 0.7 K/ps, under 0.3 GPa, and another, PET-MAD, annealed them. VASP, in r²SCAN+rVV10 without spin, then relaxed each glass's atoms and volume at 0 K. The melts were cooled under a load, which was chosen to bring six trial glasses near their measured densities. So fast a quench leaves more disorder than a real glass has, and the composition may really crystallise or unmix.", "cell": "Number 1 of 6. One cell's values scatter about the glass's.", "atoms_in_the_cell": {"Ge": 16, "S": 22, "Sb": 20, "Se": 39}, "structure": {"method": "A learned potential's quench, last relaxed in r²SCAN+rVV10 by our DFT code.", "cubic_cell_side_angstrom": 14.268, "positions_angstrom": {"Ge": [[8.04, 12.46, 12.58], [2.08, 5.7, 0.2], [13.58, 12.12, 1.62], [6.1, 11.09, 10.67], [13.61, 7.08, 9.95], [11.0, 10.59, 3.68], [0.94, 0.16, 11.03], [2.74, 2.3, 9.73], [5.28, 6.93, 13.39], [7.94, 6.66, 5.49], [10.07, 4.49, 3.53], [0.5, 11.1, 9.87], [4.44, 6.1, 6.59], [12.96, 10.81, 6.62], [1.2, 7.52, 2.57], [6.05, 8.92, 4.9]], "S": [[9.49, 5.58, 10.07], [2.75, 5.04, 5.59], [3.47, 13.53, 6.03], [3.97, 11.92, 0.39], [11.86, 8.22, 11.01], [3.04, 6.24, 2.16], [10.7, 2.15, 10.54], [8.56, 2.85, 7.83], [4.83, 2.38, 4.72], [4.05, 8.06, 5.5], [9.78, 13.71, 11.96], [11.88, 1.81, 6.99], [1.01, 13.31, 2.33], [6.78, 14.25, 6.68], [12.84, 7.44, 7.75], [2.22, 11.99, 8.81], [6.02, 3.54, 11.24], [6.17, 13.16, 11.57], [0.17, 12.44, 11.64], [11.57, 2.85, 3.66], [8.13, 12.62, 0.53], [13.14, 11.12, 3.56]], "Sb": [[13.62, 3.38, 10.59], [8.97, 1.57, 1.58], [8.69, 0.83, 10.23], [12.26, 13.98, 8.43], [6.54, 5.43, 9.73], [3.34, 3.11, 2.12], [4.78, 13.98, 8.1], [0.69, 7.52, 6.56], [3.47, 9.79, 8.78], [7.58, 4.1, 13.09], [2.31, 13.72, 0.28], [2.92, 9.73, 0.17], [2.6, 2.55, 5.76], [7.76, 10.63, 2.13], [9.58, 1.14, 6.37], [5.35, 14.24, 4.61], [11.21, 10.99, 13.99], [12.46, 3.72, 1.46], [10.73, 6.37, 12.07], [10.7, 3.81, 8.69]], "Se": [[10.12, 5.75, 5.58], [13.75, 1.47, 12.34], [3.22, 0.7, 11.43], [7.2, 7.47, 3.37], [3.08, 6.75, 12.56], [10.65, 2.61, 14.22], [9.63, 13.45, 8.23], [9.12, 12.01, 3.88], [1.78, 4.34, 10.37], [7.56, 8.62, 6.76], [7.97, 3.59, 3.02], [6.45, 4.93, 6.13], [4.54, 2.5, 8.24], [2.07, 9.71, 2.65], [11.69, 13.27, 0.82], [4.18, 9.89, 11.27], [5.38, 8.89, 0.46], [1.1, 8.91, 10.45], [0.06, 6.91, 0.55], [1.98, 3.39, 14.15], [4.12, 0.66, 1.6], [12.75, 13.11, 6.05], [10.47, 9.32, 1.7], [13.9, 6.93, 4.23], [0.9, 0.98, 8.77], [5.91, 5.17, 0.53], [12.84, 4.88, 12.57], [12.52, 11.0, 8.99], [13.72, 10.38, 0.01], [8.15, 10.31, 11.59], [4.16, 6.44, 8.93], [1.23, 2.59, 3.53], [11.04, 5.87, 1.88], [5.59, 10.98, 3.9], [5.86, 11.13, 8.31], [11.19, 9.45, 5.77], [0.89, 10.1, 6.21], [6.9, 7.17, 11.66], [7.14, 1.7, 14.01]]}}, "density": {"method": "The volume that VASP's r²SCAN+rVV10 gave after the learned potential's quench.", "known_error": "It was about 4% under the measured density in 32 chalcogenide glasses and films.", "g_per_cm3": 4.22}, "thermal_conductivity": {"method": "Calculated by the harmonic theory of Allen and Feldman, in r²SCAN+rVV10 without spin, by our plane-wave PAW DFT code. That relaxed the cell's atoms again at its volume, to 0.003 eV/Å, and found its force constants by perturbation theory, at 300 eV and Γ. They were interpolated to 4×4×4 wavevectors, with the long-ranged forces of the Born charges. A mode's diffusivity sums its couplings to the others by the heat flux, and we gave that sum's delta function a Gaussian's standard deviation of 0.46 meV, which is four spacings of the lower half of the modes. The modes have Bose–Einstein statistics, and the structure is frozen at every temperature. Anharmonicity, the long free paths of sound waves, any electrons' heat and a film's interfaces are left out.", "known_error": "It usually reads low, and it failed its check on changes. For about 35 chalcogenide glasses and films at room temperature, it gave a median of about 0.75 of the measured value, and 0.6 to 1.15 for eight in ten. Most bulk selenides read about 0.7, as did Ge₂Sb₂Te₅, the best-measured film, while one laboratory's films and two Te-rich glasses mostly read high. It followed the changes among bulk Ge–Ga–Se glasses, but among like tellurides it did worse than assuming none. Other temperatures are unchecked, and many such glasses soften or crystallise below 600 K.", "at_300_k_w_per_m_k": 0.14, "along_x_y_and_z_at_300_k_w_per_m_k": [0.128, 0.154, 0.137], "by_temperature_w_per_m_k": {"100 K": 0.122, "150 K": 0.132, "200 K": 0.136, "250 K": 0.138, "300 K": 0.14, "400 K": 0.141, "500 K": 0.142, "600 K": 0.142}}, "dielectric_response": {"method": "Perturbation theory in r²SCAN+rVV10 by our DFT code, on one shifted k-point, with the ions' part from the harmonic modes at Γ. One soft mode can dominate that part in a cell.", "known_error": "These weren't checked against measurements, and defect levels in a quenched cell's gap can inflate them. In 99 chalcogenide cells the electronic constant was a median 6% above that of a method in VASP, and the static one 9%.", "electronic_dielectric_constant": 7.05, "static_dielectric_constant": 12.3, "mean_born_charges_e": {"Ge": 2.48, "S": -1.79, "Sb": 2.81, "Se": -1.45}}, "run_times": ["r²SCAN+rVV10 relaxation, perturbation theory with a field and Allen–Feldman sums in our DFT code (97 atoms): 871 s on 16 vCPUs (AMD EPYC)."]}